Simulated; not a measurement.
{"formula": "YPt2Si2", "space_group": "Fmmm", "property": "relaxed structure and formation energy", "method": {"name": "r²SCAN", "program": "our DFT code", "known_error": "On alloys and other crystals with few anions or none in our tests, it missed measured formation enthalpies by 0.05 eV per atom and volumes by 1.5% on average. Its competing phases and elements may have used any of our builds. Put on one zero, their energies agreed within 0.13 meV per atom in nine of ten, but about one magnetic run in fifty ended in another state."}, "notes": ["A learned potential took the relaxation's first steps, and DFT finished it. No distortion of lower symmetry was looked for, except any that an order of spins or orbitals brings, so the crystal may be unstable against one.", "The values with spin–orbit coupling rest on a further run, with no atom moved. All the others leave it out. In our tests on six compounds, our DFT code and VASP differed by 0.01 eV per atom on average in the coupling's effect on the formation energy.", "The hull is built from a list of measured and predicted phases of these elements, in the same method. Most of those were relaxed by a learned potential and then loosely by DFT, which in a few left the potential's cell as it was.", "In our tests the cohesive energies of 22 transition metals missed by 0.4 eV per atom on average, and a compound carries its elements' errors in proportion.", "The states at the Fermi level are averaged over about 0.1 eV.", "The formation energy is relative to hcp Y (ferromagnetic in r²SCAN, unlike the real metal; the moments lower that metal by about 40 meV per Y atom), fcc Pt and diamond Si."], "values": {"formation_energy_eV_per_atom": -1.103, "energy_above_hull_meV_per_atom": 64, "cohesive_energy_eV_per_atom": 6.07, "band_gap_eV": 0.0, "states_at_fermi_level_per_eV_per_atom": 0.38, "unenhanced_sommerfeld_coefficient_mJ_per_K2_per_mol_of_atoms": 0.9, "density_g_per_cm3": 10.37, "volume_Å3_per_atom": 17.15, "magnetic_order": "none", "formation_energy_with_spin_orbit_eV_per_atom": -1.086, "band_gap_with_spin_orbit_eV": 0.0, "states_at_fermi_level_with_spin_orbit_per_eV_per_atom": 0.37, "dimensions_of_bonding": 3, "is_polar": false, "nearest_neighbours_Å": {"Si–Si": 2.34, "Pt–Si": 2.46, "Y–Si": 3.03}, "neighbours": {"Y": "8 Si (4 at 3.03 and 4 at 3.34 Å) and 8 Pt at 3.23 Å [2 more Si at 3.73 Å]", "Pt": "4 Si at 2.46 Å, 2 Pt at 2.79 Å and 4 Y at 3.23 Å [2 more Pt at 3.13 Å]", "Si": "1 Si at 2.34 Å, 4 Pt at 2.46 Å and 4 Y (2 at 3.03 and 2 at 3.34 Å) [1 more Y at 3.73 Å]"}, "lowest_mixture_of_other_formulas": [{"formula": "Y2Pt3Si5", "space_group": "Ibam", "share_of_atoms": 0.4, "formation_energy_eV_per_atom": -1.024, "structure_is_by_analogy": true}, {"formula": "YPt3Si2", "space_group": "C2/m", "share_of_atoms": 0.32, "formation_energy_eV_per_atom": -1.109, "structure_is_from": "Alexandria"}, {"formula": "Y5Pt9Si7", "space_group": "P-6", "share_of_atoms": 0.28, "formation_energy_eV_per_atom": -1.213, "structure_is_by_analogy": true}], "energy_above_that_mixture_meV_per_atom": 1}, "measured": ["Measured on Pt2Si2Y (P4/nmm): band gap 0 eV (a metal, no gap)."], "structure": {"cell": {"a": 5.589, "b": 6.264, "c": 9.796}, "sites": [["Y", "4a", 0, 0, 0], ["Pt", "8f", 0.25, 0.25, 0.25], ["Si", "8i", 0, 0, 0.3806]], "relaxed_in": "r²SCAN", "before_relaxation": {"source": "a calculated one from the Alexandria database", "space_group": "Fmmm", "cell": {"a": 5.633, "b": 6.268, "c": 9.854}, "sites": [["Y", "4a", 0, 0, 0], ["Pt", "8f", 0.25, 0.25, 0.25], ["Si", "8i", 0, 0, 0.3812]]}}, "notes_on_the_results": {"notes": ["The crystal lies 64 meV per atom above another structure of this formula, one from the Materials Project in space group P4/nmm. That structure has a formation energy of −1.167 eV per atom and 17.1 Å³ per atom, and is listed with 10 atoms in its primitive cell. On its own mesh of k-points, that structure's gap is zero in r²SCAN. The Materials Project or the COD lists a sample in that space group.", "No lower state came from starting with parallel spins."]}, "run_times": {"relaxation_and_ground_state": ["The learned potential PET-MAD, first guess at the structure, which DFT may not use (5 atoms): 14 s on 4 vCPUs (AMD EPYC).", "Our DFT code, r²SCAN single point, 5 runs (5 atoms): from 7 s (400 k-points, light settings) to 23 s (400 k-points, spin-polarised, light settings) on 4 vCPUs (Intel Xeon), summing to 66 s.", "Our DFT code, r²SCAN relaxation (5 atoms, 480 k-points, 9 steps): 26 s on 4 vCPUs (Intel Xeon).", "Our DFT code, r²SCAN relaxation (5 atoms, 1,125 k-points, 5 steps): 5 s on 16 vCPUs (AMD EPYC).", "Our DFT code, r²SCAN single point with band energies (5 atoms, 512 k-points, bands at 416 k-points): 23 s on 4 vCPUs (Intel Xeon).", "Our DFT code, r²SCAN single point with density of states (5 atoms, 243 k-points, 1,944-point k-mesh for the density of states): 18 s on 4 vCPUs (Intel Xeon).", "Our DFT code, r²SCAN+SOC single point with density of states (5 atoms, 243 k-points, 1,944-point k-mesh for the density of states): 13 s on 16 vCPUs (Intel Xeon).", "Together these used 15 vCPU-minutes."]}}